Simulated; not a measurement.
{"formula": "Cs2IrCl5F", "space_group": "I4mm", "property": "magnetic ordering temperature, exchange couplings and magnons", "method": {"name": "r²SCAN+rVV10 fit to collinear orders' energies, with a classical Monte Carlo", "program": "The DFT code and UppASD 6.0.2", "known_error": "On insulators in our tests, it came within a quarter of the measured ordering temperature for 8 of 17, and was mostly too high."}, "notes": ["These values belong to the calculated collinear order, which may well not be the real one, and another order would have others.", "The couplings are from the energies of collinear orders, with the relaxed crystal held. 10 runs were made, in cells of up to 36 atoms. The k-meshes have 16 to 36 points.", "The Curie–Weiss temperature is much rougher than an ordering temperature, and can have the wrong sign where couplings compete.", "With the same couplings, quantum spins S would have mean-field and Curie–Weiss temperatures (S + 1)/S times as large as these classical ones.", "The values leave out spin–orbit coupling.", "The remaining notes are on the crystal's structure and ground state.", "Without a U, the gap in r²SCAN+rVV10 of a compound with moments on an open d shell can be several times too narrow.", "The magnetic orders were compared without spin–orbit coupling, which is strong on Ir, and can change which is lowest.", "r²SCAN+rVV10 can choose the wrong magnetic order, or give one to a crystal that really has none."], "caution": "Some of these results are doubtful; see the notes after them.", "values": {"curie_temperature_K": null}, "structure": {"cell": {"a": 7.073, "c": 10.058}, "sites": [["Cs", "4b", 0, 0.5, 0], ["Ir", "2a", 0, 0, 0.2462], ["Cl", "2a", 0, 0, 0.0176], ["Cl", "8c", 0.2335, 0.2335, 0.251], ["F", "2a", 0, 0, 0.4404]], "relaxed_in": "r²SCAN+rVV10", "starting_structure": "a calculated one from the Alexandria database"}, "ground_state": {"method": "r²SCAN+rVV10", "program": "dft", "energy_above_hull_meV_per_atom": 13, "magnetic_order": "ferromagnetic"}, "notes_on_the_results": {"notes": ["Those differ slightly, which adds to the error of any difference between the runs, and can by itself fail a check.", "The fit is too poor for any of the figures below to be given as a value. Such a misfit comes from couplings of more than two spins, from orbitals that are filled differently in different orders, or from longer couplings than could be fitted.", "They are fitted to E = −Σ J e·e over pairs of unit vectors, so a positive J favours parallel spins. There are 2 couplings, out to 7.1 Å, which take in those of longer bonds. The fit misses the energies by 5.7 meV per spin, where those energies span 31 meV per spin. The spins are Ir 1.0 μB, by the orders' net moments.", "The chief couplings in meV, each with the first atom's number of such neighbours: Ir–Ir −4.13 (4 at 7.07 Å), +2.89 (8 at 7.09 Å).", "All of one atom's couplings add up to: Ir +6.60 meV.", "Cooled in UppASD, the model ends in a spiral or canted state, 5.0 meV per spin below this order. That gain is 60.1% of the cooled state's energy. In that state the Ir–Ir pairs at 7.07 Å that are parallel in this order have a mean cosine of −1.00, and the Ir–Ir pairs at 7.09 Å that are parallel in this order have a mean cosine of 0.00. The gain is under twice what the fit misses its own energies by, so it doesn't show which state is really lower.", "In a classical Monte Carlo (UppASD) the cooled state orders at 26 K, against 64 K in mean field. That state isn't the collinear order that was calculated. In one direction its order has next to no stiffness, since its layers or chains are hardly coupled or since couplings cancel, and a lone layer or chain of such spins never quite orders. So the Monte Carlo's figure is only an estimate: the temperature at which the order spreads across the finite sample that was simulated, or across one of its layers. Whether and where the real crystal orders would depend on its anisotropy and on quantum fluctuations, which are left out. The Curie–Weiss temperature is +26 K for these classical spins."]}, "run_times": {"this_property": ["r²SCAN+rVV10 single point, 8 runs (spin-polarised): from 12 s (18 atoms, 32 k-points) to 94 s (36 atoms, 16 k-points) on 16 vCPUs (Intel Xeon), summing to 4.6 min.", "r²SCAN+rVV10 single point, 2 runs (18 atoms, 36 k-points, spin-polarised): 80 s to 1.8 min each on 4 vCPUs (Intel Xeon).", "UppASD, classical Heisenberg Monte Carlo temperature scan with the model's ground state (1 spin and 6 couplings per cell, supercells of some thousands of spins): 57 s on 16 vCPUs (Intel Xeon).", "Together these used 1.7 vCPU-hours."]}}